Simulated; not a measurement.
{"formula": "Sr3La2UN6", "space_group": "C2/m", "property": "spin–orbit splittings at the band edges", "method": {"name": "r²SCAN with spin–orbit coupling", "program": "dft", "known_error": "In our tests on 11 semiconductors with no atom heavier than tellurium, r²SCAN's split-off energies were typically 5% under the measured ones (in Carrier and Wei, arXiv:cond-mat/0403409), while its gaps are usually too narrow, and its spin splittings have had only one test against measurement (Sakano et al., arXiv:1205.3005)."}, "notes": ["The bands, and so the gap, were made self-consistent with spin–orbit coupling, with no atom moved.", "The crystal has an inversion, which with time reversal keeps every level twofold, so no band's spins are split.", "Coordinates of k are in the reciprocal axes of the conventional cell.", "The remaining notes are on the crystal's structure and ground state.", "In our tests against measurement, r²SCAN bound U₂N₃ too strongly, by 0.12 to 0.15 eV per atom, though it had UN's formation energy right.", "The gap in r²SCAN is typically 20 to 30% too narrow, by our tests.", "With spin–orbit coupling a gap in r²SCAN is usually too narrow, so it needn't be nearer the real one than the gap without."], "structure": {"cell": {"a": 6.389, "b": 11.073, "c": 6.379, "beta": 109.59}, "sites": [["Sr", "2a", 0, 0, 0], ["Sr", "4g", 0, 0.3379, 0], ["La", "4h", 0, 0.167, 0.5], ["U", "2d", 0, 0.5, 0.5], ["N", "4i", 0.2754, 0, 0.7066], ["N", "8j", 0.216, 0.3537, 0.7096]], "relaxed_in": "r²SCAN", "starting_structure": "a calculated one from the Alexandria database"}, "values": {"r²SCAN_gap_without_the_coupling_eV": 1.39, "r²SCAN_gap_with_the_coupling_eV": 1.24, "valence_top_at": "zone-boundary point k = (0.5, 0.5, −0.5)", "conduction_bottom_at": "near k = (0.67, 0, −0.33)", "valence_spin_splitting_meV": 0, "valence_spin_splitting_coefficient_α_eV_Å": 0, "conduction_spin_splitting_meV": 0, "conduction_spin_splitting_coefficient_α_eV_Å": 0}, "ground_state": {"method": "r²SCAN", "program": "dft", "energy_above_hull_meV_per_atom": 0, "magnetic_order": "none"}, "notes_on_the_results": {"notes": ["Without the coupling, neither edge is a threefold level that lies clear of the other bands, so no split-off energy is given."]}, "run_times": {"this_property": ["r²SCAN+SOC single point with band energies (12 atoms, 36 k-points, with a search for the band edges over many further k-points): 18 s on 16 vCPUs (Intel Xeon)."]}}